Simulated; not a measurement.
{"formula": "K3GdSi2O7", "space_group": "P6_3/mcm", "property": "refractive index and optical absorption", "method": {"name": "r²SCAN by independent particles, moved to HSE06's gap, without excitons, local fields, phonons or spin–orbit coupling", "program": "dft", "known_error": "We have no test on magnets, and in our tests on 54 other crystals with direct gaps over 1.2 eV, it missed the refractive index measured below the gap by 3% on average."}, "notes": ["In a magnet one shift for all transitions is crude, and those within an ion's own shell, which colour many such crystals, are missing. r²SCAN misplaces the f levels of Gd, so the transitions from or to them are unreliable.", "The remaining notes are on the crystal's structure and ground state.", "The gap in r²SCAN is typically 20 to 30% too narrow, by our tests.", "r²SCAN can choose the wrong magnetic order, or give one to a crystal that really has none."], "caution": "The crystal's structure or ground state is in some doubt; see the notes after the results.", "values": {"refractive_index_at_long_wavelengths": 1.62, "electronic_permittivity": 2.62, "refractive_index_at_589_nm": 1.63, "refractive_index_at_589_nm_by_polarisation": {"across c": 1.63, "along c": 1.64}, "birefringence_at_long_wavelengths": 0.001, "birefringence_at_589_nm": 0.001, "abbe_number": 58, "onset_of_direct_absorption_at_1_per_μm_eV": 6.1, "onset_above_band_gap_eV": 0.87, "onset_of_direct_absorption_at_10_per_μm_eV": 6.72, "direct_absorption_at_589_nm_per_μm": 0, "efficiency_of_an_ideal_solar_cell_0.5_μm_thick_by_direct_absorption_percent": 0.0}, "structure": {"cell": {"a": 9.94, "c": 14.452}, "sites": [["K", "2b", 0, 0, 0], ["K", "4c", "1/3", "2/3", 0.25], ["K", "12k", 0.3314, 0, 0.0896], ["Gd", "2a", 0, 0, 0.25], ["Gd", "4d", "1/3", "2/3", 0], ["Si", "12k", 0.3411, 0, 0.6433], ["O", "6g", 0.595, 0, 0.25], ["O", "12k", 0.178, 0, 0.6463], ["O", "24l", 0.1543, 0.4761, 0.593]], "relaxed_in": "r²SCAN", "starting_structure": "a measured one from the Crystallography Open Database"}, "ground_state": {"method": "r²SCAN", "program": "dft", "energy_above_hull_meV_per_atom": 0, "magnetic_order": "ferromagnetic", "kind_of_order_is_decided_in_this_method": false}, "notes_on_the_results": {"notes": ["Every transition is moved up by 1.05 eV, which makes the least direct gap 5.23 eV, as in HSE06. That is also its band gap.", "The transition across r²SCAN's least direct gap, at Γ, is forbidden or nearly so: its Kane energy 2|p|²/m is under 0.01 eV. The first transition at that point whose mean Kane energy is 1 eV or more lies 1.31 eV higher.", "Direct absorption that is under 1 per μm, but can still matter in a thick piece, begins at the least direct gap of 5.23 eV.", "Some polarisation reaches 1 per μm at 5.99 eV, and at 6.18 eV all of them do, a spread of 0.20 eV. By axis, it is first reached at 6.18 eV across c and 5.99 eV along c.", "Up to 12 eV, the mean ε₂, smoothed by 0.1 eV, has peaks of 1.9 at 8.1 eV and 3.0 at 10.5 eV.", "The onsets share the error of HSE06's gap. In our tests on crystals other than halides to which it gave 4 to 6 eV, HSE06 missed 14 measured band gaps by 0.4 eV on average, nearly always too narrow, and 28 edges of absorption by as much, either way.", "The remaining notes are on the crystal's structure and ground state.", "The magnetic order is undecided, since the lowest states are too close to rank with confidence."]}, "run_times": {"this_property": ["HSE06 single point with band energies (78 atoms, 2×2×2 k-mesh, bands at 2 k-points, spin-polarised): 1.9 min on 32 vCPUs (AMD EPYC).", "r²SCAN single point with independent-particle optics (78 atoms, 48 k-points, 630 bands, k·p interpolation between the k-points, spin-polarised): 4.5 min on 16 vCPUs (AMD EPYC).", "r²SCAN single point with independent-particle optics (78 atoms, 48 k-points, 1 k-point for the optics, 212 empty bands, spin-polarised): 4.5 min on 16 vCPUs (AMD EPYC).", "Together these used 3.5 vCPU-hours."]}}